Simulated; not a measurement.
{"formula": "Na4SrSi2Te6", "space_group": "C2", "property": "electric field gradients and quadrupole couplings", "method": {"name": "r²SCAN+rVV10", "program": "dft", "known_error": "In our tests on 74 crystals, 83 quadrupole couplings of various elements lay typically 10% from the measured ones, and within 25% four times in five, though small ones can be far off."}, "notes": ["The gradients are for atoms at rest. Vzz is the tensor's principal value of largest size. A coupling is the size of eQVzz/h, for the isotope's tabulated quadrupole moment Q (Stone, IAEA, INDC(NDS)-0833, 2021). A site's number counts its element's sites in the structure's order.", "Spin–orbit coupling is left out, which can move the gradients at and beside Te. In our tests it moved some heavy elements' by next to nothing, and Bi's in Bi₂Se₃ by over half.", "The remaining notes are on the crystal's structure and ground state.", "The gap in r²SCAN+rVV10 is typically 20 to 30% too narrow, by our tests.", "With spin–orbit coupling a gap in r²SCAN+rVV10 is usually too narrow, so it needn't be nearer the real one than the gap without."], "caution": "Some of these results are doubtful; see the notes after them.", "structure": {"cell": {"a": 7.644, "b": 13.218, "c": 8.387, "beta": 107.73}, "sites": [["Na", "2a", 0, 0, 0], ["Na", "2a", 0, 0.3257, 0], ["Na", "2a", 0, 0.6621, 0], ["Na", "2b", 0, 0.83, 0.5], ["Sr", "2b", 0, 0.1632, 0.5], ["Si", "4c", 0.048, 0.4958, 0.6475], ["Te", "4c", 0.2316, 0.492, 0.255], ["Te", "4c", 0.2315, 0.6548, 0.7456], ["Te", "4c", 0.244, 0.3417, 0.748]], "relaxed_in": "r²SCAN+rVV10", "starting_structure": "a guess, made by putting other elements into another crystal's structure, and relaxing or resizing it with learned potentials"}, "values": {"sites": {"Na1": {"Vzz_1e21_V_per_m2": 0.89, "asymmetry": 0.07, "Vzz_axis": "towards a neighbouring Te", "isotope": "23Na", "quadrupole_coupling_size_MHz": 2.23, "highest_NQR_line_MHz": 1.12}, "Na2": {"Vzz_1e21_V_per_m2": -0.45, "asymmetry": 0.2, "Vzz_axis": "towards a neighbouring Te", "isotope": "23Na", "quadrupole_coupling_size_MHz": 1.13, "highest_NQR_line_MHz": 0.571}, "Na3": {"Vzz_1e21_V_per_m2": -0.53, "asymmetry": 0.14, "Vzz_axis": "towards a neighbouring Te", "isotope": "23Na", "quadrupole_coupling_size_MHz": 1.32, "highest_NQR_line_MHz": 0.663}, "Na4": {"Vzz_1e21_V_per_m2": -0.074, "asymmetry": 0.98, "isotope": "23Na", "quadrupole_coupling_size_MHz": 0.186, "highest_NQR_line_MHz": 0.107}, "Sr": {"Vzz_1e21_V_per_m2": -0.48, "asymmetry": 0.64, "isotope": "87Sr", "quadrupole_coupling_size_MHz": 3.56, "highest_NQR_line_MHz": 0.573}, "Si": {"Vzz_1e21_V_per_m2": -2.66, "asymmetry": 0.09}, "Te1": {"Vzz_1e21_V_per_m2": 47.3, "asymmetry": 0.06}, "Te2": {"Vzz_1e21_V_per_m2": 46.6, "asymmetry": 0.09}, "Te3": {"Vzz_1e21_V_per_m2": 46.9, "asymmetry": 0.08}}}, "ground_state": {"method": "r²SCAN+rVV10", "program": "dft", "energy_above_hull_meV_per_atom": 0, "magnetic_order": "none"}, "notes_on_the_results": {"notes": ["Where the asymmetry is near 1, Vzz's sign and axis say little."]}, "run_times": {"this_property": ["r²SCAN+rVV10 single point with electric field gradients (13 atoms, 100 k-points): 7 s on 16 vCPUs (AMD EPYC)."]}}